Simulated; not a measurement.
{"formula": "NpO2", "space_group": "Fm-3m", "property": "Mössbauer parameters", "of": {"nucleus": "237Np"}, "method": {"name": "r²SCAN", "program": "dft", "known_error": "In our tests its isomer shifts missed 6 measured ones by 6 mm/s on average, of a range of 92."}, "notes": ["The parameters are for atoms at rest. They are calculated with harder PAW data than usual. Velocities are for the γ ray of 59.54 keV. They are calculated without the U, on the structure and in the magnetic order that r²SCAN+U gave.", "The isomer shift is against NpAl₂, from the density at the nucleus by a straight line that is fitted to the measured shifts of 6 sites. So few sites, of which only one is in a metal, make the known error itself unsure. The one of Np(VI) was missed by 16 mm/s when it was left out of the fit.", "The remaining notes are on the crystal's structure and ground state.", "The ground state's moments on neptunium are the spins alone, without the orbital moments that spin–orbit coupling brings. The real moments on neptunium, and their order, may be quite different, or they may vanish.", "r²SCAN+U can choose the wrong magnetic order, or give one to a crystal that really has none."], "caution": "The crystal's structure or ground state is in some doubt; see the notes after the results.", "structure": {"cell": {"a": 5.439}, "sites": [["Np", "4a", 0, 0, 0], ["O", "8c", 0.25, 0.25, 0.25]], "relaxed_in": "r²SCAN+U (U = 1 eV on Np)", "starting_structure": "a measured one from the Crystallography Open Database"}, "values": {"sites": {"Np": {"isomer_shift_mm_per_s": -4, "quadrupole_coupling_mm_per_s": 0}}}, "ground_state": {"method": "r²SCAN+U", "program": "dft", "energy_above_hull_meV_per_atom": 0, "magnetic_order": "ferromagnetic"}, "notes_on_the_results": {"notes": ["No hyperfine field is given, since at Np it usually comes mostly from the 5f electrons' orbital moment, which needs spin–orbit coupling.", "The remaining notes are on the crystal's structure and ground state.", "The electrons with a U may settle in several states, and this is the lowest that a search found in this cell."]}, "run_times": {"this_property": ["r²SCAN single point, 2 runs (3 atoms, spin-polarised): 4 s (6×6×6 k-mesh) and 8 s (1,024 k-points) on 4 vCPUs (AMD EPYC).", "r²SCAN single point with electric field gradients (3 atoms, 1,024 k-points, spin-polarised, 800 eV cutoff): 16 s on 4 vCPUs (AMD EPYC).", "Together these used 1.9 vCPU-minutes."]}}